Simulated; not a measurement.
{"film": "amorphous Ga–Zn oxide (Ga:Zn = 1:2)", "defect": "one H in an oxygen vacancy", "method": "Plane-wave PAW DFT in VASP 6.6.1, with the potentials In_d, Ga_d_GW, Zn, O and H, at 450 eV, in a periodic amorphous cell of about 72 metal atoms, made self-consistent at the one k-point (¼, ¼, ¼). Each run begins with a rough one in PBEsol, which in a charged cell gives a BRMIX warning, as it starts from neutral atoms. Every run is a single point at a structure that r²SCAN relaxed in our DFT code, in a cell that a learned potential had quenched. A defect's structure is a minimum from a search about one site. It needn't be the lowest there, nor its charge the stable one. The cell has one defect for about 100 O, and a uniform background cancels any charge. Its O are matched to the perfect film's by the least movement, which also names any vacant site, and a distance from the defect is from the nearest of that site and its H. r²SCAN and LAK are meta-GGAs, and HSE06 is a screened hybrid. A hyperfine coupling, as ESR or ENDOR sees it, is between the cell's one unpaired electron and a nucleus, with the atoms at rest, scalar relativity and no spin–orbit coupling. It has an isotropic (Fermi contact) part and a dipolar one, and its principal values include both. The core's polarisation is included for O, and left out for the metals. The nuclear g-factors are 5.586 for ¹H, −0.758 for ¹⁷O, 1.231 for ¹¹⁵In, 1.344 for ⁶⁹Ga and 0.350 for ⁶⁷Zn, from PySCF's table. An atom's spin is that within its own sphere, so the atoms' spins add up to less than one, and H's small sphere holds only about 37% of a neutral H atom's. The spread is the share of the atoms over which the spin lies, by the participation ratio of their spins' sizes. The pattern's standard deviation is that in field of all the ESR lines together, resolved splittings included, from the couplings of all the cell's In, Ga and H, taken as those isotopes, over all directions, at a g of 2 and in a much greater field. It isn't one line's width, and where one nucleus gives most of it, ESR may see separate lines. In, Ga and Zn count as bonded to O within 2.65, 2.35 and 2.5 Å, and to H within 2.45, 2.2 and 2.25, and H to O within 1.3.", "film's_making": "The film is modelled by 7 cubic, periodic and stoichiometric cells of 156 atoms, with no surface and no hydrogen of their own. A learned potential cooled each from a melt, at 30 K/ps from 1,900 to 700 K, at no pressure. Most compositions were cooled more slowly, but those like this one then tend to crystallise. 1 more of this film's cells was dropped for beginning to crystallise. r²SCAN relaxed the cells to zero pressure, though a cube keeps a shear stress of about 1 GPa, and aged them: it put a vacancy (neutral, and +2) or a proton at each O, or a hydride beside each metal atom, relaxed, undid that and relaxed again, and kept any form that was over 0.04 eV lower with no O–O or metal–metal bond. A wider search can still find lower ones. A sputtered or ALD film isn't made so, and its structure may differ.", "known_errors": "Such a form is almost never the stable one, and many sites have none. Of about 2,100, 99% lay over the mean of the two neighbouring charges in HSE06, and a neutral H atom by 1.7 to 3.2 eV. In eight small radicals in r²SCAN, each element's largest principal values were on average within 3% of those of PySCF with all electrons. In another, whose spin lies in a p orbital of O, r²SCAN's isotropic part there was 50% too large, and HSE06's 4%. At a Zn with spin in its d shell, the core's term that is left out can exceed the isotropic coupling. In six defects' cells in r²SCAN, four k-points moved the largest isotropic coupling by at most 3%, though in three the gap closed, so a larger cell, which wasn't tried, might not hold the electron so. LAK's and HSE06's values are at r²SCAN's structure, and would differ at their own. No second code has repeated a film.", "lab_check": "Against the largest principal values at ten nuclei, of interstitial Zn in ZnSe, H in CaF₂, muonium in MgO and the radicals ZnH, GaO and InO, HSE06's median miss was 5%, with eight within 30%, which passes our bars of 15% and three quarters. r²SCAN's was 5%, and LAK's 6%. But the only Ga and In among them, in GaO and InO, were 46 and 68% too small in HSE06, 30 and 44% in r²SCAN, and 10 and 12% in LAK. We found no measured coupling of a vacancy, or in a film.", "series": "Hyperfine couplings: single H atoms in oxygen vacancies in amorphous Ga–Zn oxide (Ga:Zn = 1:2)", "cell": {"name": "cell 1, site 117", "atoms_with_no_defect": "Ga24 Zn48 O84", "side_Å": 12.56, "film's_density_g/cm³": 5.14}, "charge": "0", "hydrogen_is": "H on metal", "metals_about_the_vacant_site_in_the_perfect_film": "Ga2Zn", "atoms_within_4_Å_of_the_defect_or_described_below,_by_their_numbers_in_this_cell,_xyz_in_Å": "the vacant site: 0.09 0.36 -0.11; H 155: 0.00 0.00 0.00; Zn 55: -0.85 1.60 -0.10; Ga 16: -0.79 -1.21 0.68; O 102: 0.14 1.91 -1.82; O 146: 1.85 -0.37 -1.87; O 88: -0.47 2.13 1.71; Ga 17: 1.97 1.64 -1.46; O 74: 0.49 -2.47 1.11; O 83: -2.09 -1.91 -0.45; O 99: -2.09 -0.73 1.84; O 89: -2.74 1.29 -0.69; O 85: 1.87 2.88 0.05; Zn 43: -2.62 -0.47 -1.65; Ga 3: 0.50 -1.16 -2.87; O 96: -1.17 -0.41 -2.95; Ga 9: 1.16 2.95 1.80; Zn 27: 2.37 -1.97 1.45; O 94: 1.99 -0.65 2.77; Zn 32: -0.88 1.38 -3.53; O 81: 3.76 1.02 -0.95; Ga 13: 3.57 -0.81 -1.31; O 114: 0.16 -2.94 -2.52; Zn 37: 2.69 3.26 -3.57; O 86: 2.94 1.75 -4.79", "about_this_form": ["A wider search in r²SCAN has since found a lower form at this site and charge.", "In r²SCAN this form's highest filled level lies over the conduction edge or within 0.3 eV of it, so in a larger cell the band may take its electrons."], "electrons": "one more than O²⁻, OH⁻, H⁻ and H₂ need", "spin's_spread": {"r²SCAN": 0.054, "LAK": 0.05, "HSE06": 0.043}, "atom_with_the_most_spin_in_its_sphere": {"r²SCAN": "Ga 17", "LAK": "Ga 17", "HSE06": "Ga 17"}, "nuclei,_which_are_any_H_and_the_atoms_with_the_most_spin_or_contact_density": [{"nucleus": "¹H of atom 155", "neighbours_(and_how_many_O_each_metal_has)": "Ga at 1.60 Å (3 O), Zn at 1.82 Å (3 O); nearest O at 2.64 and 2.66 Å", "spin_in_s,_p_and_d": {"r²SCAN": "0.002 0.000 0.000", "LAK": "0.001 0.000 0.000", "HSE06": "0.001 0.000 0.000"}, "isotropic_coupling_MHz": {"r²SCAN": 6.6, "LAK": 5.5, "HSE06": 4.3}, "principal_values_MHz": {"r²SCAN": [5.5, 5.8, 8.4], "LAK": [4.5, 4.8, 7.4], "HSE06": [3.2, 3.5, 6.2]}}, {"nucleus": "⁶⁹Ga of atom 17", "neighbours": "O at 1.88, 1.95, 1.97 and 2.05 Å; nearest metal Zn at 2.76 Å", "from_the_defect_Å": 2.64, "in_the_perfect_film": "O at 1.87, 1.87, 1.96, 2.00 and 2.08 Å; nearest metal Ga at 2.94 Å", "moved_from_there_Å": 0.79, "spin_in_s,_p_and_d": {"r²SCAN": "0.089 0.079 0.016", "LAK": "0.092 0.083 0.016", "HSE06": "0.098 0.087 0.019"}, "isotropic_coupling_MHz": {"r²SCAN": 1740, "LAK": 1806, "HSE06": 1889}, "principal_values_MHz": {"r²SCAN": [1684, 1689, 1848], "LAK": [1743, 1747, 1927], "HSE06": [1828, 1832, 2008]}}, {"nucleus": "⁶⁷Zn of atom 37", "neighbours": "O at 1.96, 2.06, 2.09 and 2.23 Å; nearest metal Zn at 2.72 Å", "from_the_defect_Å": 5.21, "in_the_perfect_film": "O at 2.02, 2.03, 2.10 and 2.12 Å; nearest metal Zn at 2.73 Å", "moved_from_there_Å": 0.38, "spin_in_s,_p_and_d": {"r²SCAN": "0.031 0.037 0.020", "LAK": "0.032 0.040 0.019", "HSE06": "0.036 0.041 0.018"}, "isotropic_coupling_MHz": {"r²SCAN": 140, "LAK": 136, "HSE06": 155}, "principal_values_MHz": {"r²SCAN": [130, 133, 158], "LAK": [125, 128, 156], "HSE06": [144, 147, 173]}}, {"nucleus": "¹⁷O of atom 102", "neighbours_(and_how_many_O_each_metal_has)": "Ga at 1.88 Å (4 O), Zn at 2.01 Å (3 O), Zn at 2.06 Å (4 O), Zn at 2.10 Å (4 O)", "from_the_defect_Å": 2.31, "in_the_perfect_film": "Ga at 1.87 Å (5 O), Zn at 2.02 Å (4 O), Zn at 2.08 Å (4 O), Zn at 2.14 Å (4 O)", "moved_from_there_Å": 1.26, "spin_in_s,_p_and_d": {"r²SCAN": "0.008 0.065 0.000", "LAK": "0.008 0.068 0.000", "HSE06": "0.008 0.066 0.000"}, "isotropic_coupling_MHz": {"r²SCAN": -68.6, "LAK": -71.5, "HSE06": -72.4}, "principal_values_MHz": {"r²SCAN": [-55.5, -55.9, -94.3], "LAK": [-58.8, -59.1, -96.5], "HSE06": [-58.6, -59.2, -99.4]}}, {"nucleus": "¹⁷O of atom 86", "neighbours_(and_how_many_O_each_metal_has)": "Zn at 1.90 Å (4 O), Zn at 1.96 Å (4 O), Zn at 1.96 Å (4 O)", "from_the_defect_Å": 5.65, "in_the_perfect_film": "Zn at 1.93 Å (4 O), Zn at 2.01 Å (4 O), Zn at 2.03 Å (4 O), Zn at 2.27 Å (4 O)", "moved_from_there_Å": 0.41, "spin_in_s,_p_and_d": {"r²SCAN": "0.005 0.051 0.000", "LAK": "0.006 0.054 0.000", "HSE06": "0.006 0.048 0.000"}, "isotropic_coupling_MHz": {"r²SCAN": -48.6, "LAK": -50.2, "HSE06": -47.0}, "principal_values_MHz": {"r²SCAN": [-38.6, -38.7, -68.4], "LAK": [-40.4, -40.7, -69.5], "HSE06": [-37.3, -37.4, -66.4]}}, {"nucleus": "⁶⁷Zn of atom 55", "neighbours": "O at 1.93, 2.00 and 2.01 Å; H at 1.82 Å; nearest metal Ga at 2.92 Å", "from_the_defect_Å": 1.56, "in_the_perfect_film": "O at 1.87, 1.97, 2.00 and 2.05 Å; nearest metal Ga at 2.65 Å", "moved_from_there_Å": 1.18, "spin_in_s,_p_and_d": {"r²SCAN": "0.005 0.003 0.001", "LAK": "0.004 0.003 0.001", "HSE06": "0.004 0.003 0.001"}, "isotropic_coupling_MHz": {"r²SCAN": 22.0, "LAK": 20.3, "HSE06": 18.9}, "principal_values_MHz": {"r²SCAN": [21.2, 21.5, 23.4], "LAK": [19.4, 19.7, 21.6], "HSE06": [18.1, 18.4, 20.2]}}, {"nucleus": "⁶⁹Ga of atom 9", "neighbours": "O at 1.81, 1.82, 1.89 and 1.94 Å; nearest metal Zn at 2.86 Å", "from_the_defect_Å": 3.39, "in_the_perfect_film": "O at 1.81, 1.82, 1.87 and 1.92 Å; nearest metal Zn at 2.93 Å", "moved_from_there_Å": 0.19, "spin_in_s,_p_and_d": {"r²SCAN": "0.004 0.003 0.001", "LAK": "0.003 0.003 0.001", "HSE06": "0.003 0.004 0.001"}, "isotropic_coupling_MHz": {"r²SCAN": 69.5, "LAK": 62.7, "HSE06": 62.9}, "principal_values_MHz": {"r²SCAN": [66.7, 67.2, 74.7], "LAK": [59.7, 60.2, 68.2], "HSE06": [59.9, 60.3, 68.4]}}], "ESR_pattern's_standard_deviation_mT": {"whole": {"r²SCAN": 69.8, "LAK": 72.4, "HSE06": 75.7}, "without_the_nucleus_that_adds_most": {"r²SCAN": 5.5, "LAK": 4.8, "HSE06": 4.5}}, "run_times": ["r²SCAN single point with spin, and hyperfine couplings, in VASP (156 atoms): 1,049 s on 16 vCPUs (Intel Xeon).", "LAK single point with spin, and hyperfine couplings, in VASP (156 atoms): 1,374 s on 16 vCPUs (Intel Xeon).", "HSE06 single point with spin, and hyperfine couplings, in VASP (156 atoms): 2,999 s on 32 vCPUs (Intel Xeon)."]}